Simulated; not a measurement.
{"formula": "CrTiF6", "space_group": "P-1", "property": "orbital make-up of the electronic states", "method": {"name": "r²SCAN+U (U = 1 eV on Cr and 1.4 eV on Ti), with Löwdin's projections of the states", "program": "our DFT code", "known_error": "In our tests on eleven compounds of Cr to Ni, VASP's U, which acts on other orbitals than our DFT code's, gave the d states 1 to 9 points more of the valence edge, in one made the lowest empty state another band's, and moved the d states' centre up by up to 0.4 eV and the anion's p down by up to 0.6 in the five where those were compared, while another choice of orbitals often changes a share by 10 to 60% of itself."}, "notes": ["Our DFT code projects the states on free atoms' orbitals, made orthogonal by Löwdin's method, and our own script averages over energy, so counts and shares are approximate.", "A shell's centre is the mean energy of the middle 80% of its filled states, over all its element's atoms, and its marks are the means around their 10% and 90% points. Its count includes its share of the bonds, so a formally empty shell has one too.", "What a shell has below the lowest energy that is counted, as in the 2s bands of N, O and F, is left out, so its count can be short.", "Energies are from the valence-band top, and states are counted down to −12 eV. A shell may have gaps between its marks, so its centre is a mean and needn't be a level. Weight in a distant band can pull a mark far out, and the centre too.", "The U lowers the filled states of the shell that it acts on and raises the empty ones, so these figures depend on its size.", "The shares of the highest filled and the lowest empty state are means over any states that are degenerate with them. Those within 0.3 eV can differ, since a flatter band nearby can outweigh that state.", "The rest of the states lies in shells that aren't named, such as most elements' outer s, or in no orbital, as between the atoms. Most metals' empty p shells aren't projected on, so their neighbours' counts and shares take in part of that weight.", "The remaining notes are on the crystal's structure and ground state.", "In our tests on five chlorides and bromides, the gap in r²SCAN with a U was up to 1.5 eV too narrow. We have tested no fluoride, whose gap may be several eV too narrow.", "r²SCAN+U can choose the wrong magnetic order, or give one to a crystal that really has none.", "With a U, an order of the d orbitals can distort a crystal far more than it really does."], "caution": "The crystal's structure or ground state is in some doubt; see the notes after the results.", "values": {"filled_shells": {"Cr 3d": {"electrons_per_atom": 3.8, "centre_eV": -4.17, "lower_mark_eV": -7.4, "upper_mark_eV": -2.3}, "Ti 3d": {"electrons_per_atom": 1.9, "centre_eV": -3.68, "lower_mark_eV": -7.6, "upper_mark_eV": -0.1}, "F 2p": {"electrons_per_atom": 5.6, "centre_eV": -5.88, "lower_mark_eV": -7.5, "upper_mark_eV": -4.6}}, "shares_within_0.3_eV_of_the_valence_band_top_percent": {"Ti 3d": 82, "F 2p": 12, "Cr 3d": 4, "the rest": 2}, "shares_within_0.3_eV_of_the_conduction_band_bottom_percent": {"Cr 3d": 51, "Ti 3d": 33, "F 2p": 10, "the rest": 7}, "shares_of_the_highest_filled_state_percent": {"Ti 3d": 84, "F 2p": 14, "the rest": 2}, "shares_of_the_lowest_empty_state_percent": {"Cr 3d": 49, "Ti 3d": 37, "F 2p": 7, "the rest": 7}}, "structure": {"cell": {"a": 4.994, "b": 5.044, "c": 5.373, "alpha": 90.02, "beta": 117.6, "gamma": 119.23}, "sites": [["Cr", "1a", 0, 0, 0], ["Ti", "1g", 0, 0.5, 0.5], ["F", "2i", 0.1145, 0.873, 0.7461], ["F", "2i", 0.125, 0.7521, 0.241], ["F", "2i", 0.4903, 0.3572, 0.2376]], "relaxed_in": "r²SCAN+U (U = 1 eV on Cr and 1.4 eV on Ti)", "starting_structure": "a calculated one from the Open Quantum Materials Database"}, "ground_state": {"method": "r²SCAN+U", "program": "our DFT code", "energy_above_hull_meV_per_atom": 0, "magnetic_order": "antiferromagnetic"}, "notes_on_the_results": {"notes": ["The remaining notes are on the crystal's structure and ground state.", "The crystal's relaxation began in space group R-3 with 8 atoms in the primitive cell, and didn't keep that symmetry.", "The electrons with a U may settle in several states, and this is the lowest that a search found in this cell."]}, "run_times": {"this_property": ["Our DFT code, r²SCAN+U single point with density of states (16 atoms, 100 k-points, 968-point k-mesh for the density of states, spin-polarised): 45 s on 16 vCPUs (AMD EPYC)."]}}